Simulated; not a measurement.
{"formula": "SrNiAs", "space_group": "I4_1md", "property": "orbital make-up of the electronic states", "method": {"name": "r²SCAN, with Löwdin's projections of the states", "program": "our DFT code", "known_error": "In our tests on 61 crystals, our DFT code and VASP agreed within 0.05 eV on a centre and 1 point on a share nine times in ten, but another choice of orbitals often changes a share by 10 to 60% of itself, and typically moves a centre by 0.1 eV, or by 0.3 for an early metal's d and 0.7 for a metal's p."}, "notes": ["Our DFT code projects the states on free atoms' orbitals, made orthogonal by Löwdin's method, and our own script averages over energy, so counts and shares are approximate.", "A shell's centre is the mean energy of the middle 80% of its filled states, over all its element's atoms, and its marks are the means around their 10% and 90% points. Its count includes its share of the bonds, so a formally empty shell has one too.", "Energies are from the Fermi level, and states are counted down to −12 eV, or −17 for As 4s and As 4p. A shell may have gaps between its marks, so its centre is a mean and needn't be a level. Weight in a distant band can pull a mark far out, and the centre too.", "Densities of states are of both spins, and are converged to about 5%, except beside narrow peaks and in dips. Those at the Fermi level are averaged over about 0.1 eV, so beside a steep edge they take in its tail.", "The rest of the states lies in shells that aren't named, such as most elements' outer s, or in no orbital, as between the atoms. Most metals' empty p shells aren't projected on, so their neighbours' counts and shares take in part of that weight.", "The empty d shell of Sr is projected on for the shares, and not for the counts.", "The d shell of Sr is wide enough to take in part of the neighbours' states, so its weight at the Fermi level can be too high."], "caution": "The crystal's structure or ground state is in some doubt; see the notes after the results.", "structure": {"cell": {"a": 4.235, "c": 14.131}, "sites": [["Sr", "4a", 0, 0, 0], ["Ni", "4a", 0, 0, 0.4141], ["As", "4a", 0, 0, 0.5819]], "relaxed_in": "r²SCAN", "starting_structure": "a calculated one from the Alexandria database"}, "values": {"filled_shells": {"Ni 3d": {"electrons_per_atom": 9.0, "centre_eV": -1.42, "lower_mark_eV": -2.9, "upper_mark_eV": -0.6}, "As 4s": {"electrons_per_atom": 1.7, "centre_eV": -10.91, "lower_mark_eV": -11.3, "upper_mark_eV": -8.8}, "As 4p": {"electrons_per_atom": 4.4, "centre_eV": -2.95, "lower_mark_eV": -4.5, "upper_mark_eV": -0.6}}, "states_at_the_fermi_level_per_eV_per_atom": 0.59, "mean_states_per_eV_per_atom_in_ranges_from_the_fermi_level": {"−1.5 to 0 eV": 1.68, "−0.3 to 0 eV": 0.76, "0 to 0.3 eV": 0.53, "0 to 1.5 eV": 0.35}, "shares_at_the_fermi_level_percent": {"Ni 3d": 50, "As 4p": 30, "Sr 4d": 13, "As 4s": 1, "the rest": 5}, "states_at_the_fermi_level_per_eV_per_atom_of_its_element": {"Sr 4d": 0.23, "Ni 3d": 0.88, "As 4s": 0.015, "As 4p": 0.53}}, "ground_state": {"method": "r²SCAN", "program": "our DFT code", "energy_above_hull_meV_per_atom": 42, "magnetic_order": "none"}, "notes_on_the_results": {"notes": ["Within 1.5 eV of the Fermi level the density of states, per eV and atom and averaged over about 0.1 eV, is highest (4.16) at −1.40 eV. It stays above half of that from −1.63 to −1.07 eV, which reaches beyond those 1.5 eV. Within 1.5 eV of the Fermi level it is lowest (0.22) at +1.05 eV.", "The remaining notes are on the crystal's structure and ground state.", "Another structure of this formula, one built by analogy with a form of SrPdAs, in space group P6_3/mmc, lies 32 meV per atom below the crystal."]}, "run_times": {"this_property": ["Our DFT code, r²SCAN single point with density of states, 2 runs (6 atoms, 9×9×9 k-mesh, 16×16×16 k-mesh for the density of states): 41 to 47 s each on 16 vCPUs (Intel Xeon).", "Of these, the runs added for the analysis of the shells (methods run: r²SCAN) used 13 vCPU-minutes.", "Of these, the runs added for the analysis of the Fermi level (methods run: r²SCAN) used 11 vCPU-minutes.", "A calculation may also rest on runs that weren't added for it."]}}